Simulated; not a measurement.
{"property": "core-level binding energies and their shifts (XPS)", "surface": "α-cristobalite SiO₂(101) with 4.9 single silanols per nm²", "species": "What this step leaves on the surface.", "step": "Co-reactant's ligand exchange, on α-cristobalite SiO₂(101) with 4.9 single silanols per nm²: first Cu(hfac)₂ binds at O–H and loses hfac as Hhfac; and in this step N₂H₄ replaces the grafted group's hfac with NHNH₂, releasing Hhfac", "equation": "O–Cu(hfac)* + N₂H₄ → O–Cu(NHNH₂)* + Hhfac", "notation": "A star marks what is bound to the surface. The atoms before a grafted atom count the surface's hydrogens that its ligands have taken, and it may be bonded to more. hfac is hexafluoroacetylacetonato.", "molecules": ["Cu(hfac)₂, bis(hexafluoroacetylacetonato)copper", "N₂H₄, hydrazine", "Hhfac, hexafluoroacetylacetone (enol)"], "structure_from": "r²SCAN+rVV10 in our DFT code relaxed it, after a search with a learned potential. In that functional the step's energy is +0.27 eV, where a negative one is downhill. That doesn't show that the step occurs, and the product may have lower forms.", "series": ["Core levels after a step on α-cristobalite SiO₂(101) with 4.9 single silanols per nm²: first M(hfac)₂ binds at O–H and loses hfac as Hhfac; and in this step N₂H₄ replaces the grafted group's hfac with NHNH₂, releasing Hhfac, changing the central atom M", "Core levels after a step on α-cristobalite SiO₂(101) with 4.9 single silanols per nm²: first CuL₂ binds at O–H and loses L as HL; and in this step N₂H₄ replaces the grafted group's L with NHNH₂, releasing HL, changing the ligand L", "Core levels after a step on α-cristobalite SiO₂(101) with 4.9 single silanols per nm²: first Cu(hfac)₂ binds at O–H and loses hfac as Hhfac; and in this step HY replaces the grafted group's hfac with Y, releasing Hhfac, changing the molecule HY"], "slab": "The slab was cut from the bulk crystal, with two sheets of tetrahedra. Its lowest layers are held at the bulk's places, and their cut bonds are capped with H. Its top was annealed with the learned potential PET-MAD-S 1.6, and r²SCAN+rVV10 then chose among several forms. Here its cell has 64 O, 32 Si, 18 H, Cu and 2 N in all, on 1.63 nm², which makes 0.61 of the added species per nm².", "definition": "A binding energy is the energy that takes one electron out of that atom's core shell, with the other electrons relaxed and the nuclei held, as in the main line of an X-ray photoelectron spectrum (XPS). It counts from the clean face's vacuum level, with the substrate's own lines held where they are on the clean face, as spectra are aligned in practice. A measured spectrum counts from the sample's Fermi level, and so lies several eV lower, so it's the distances between the lines here, the substrate's included, that compare with one. A shift is this line less the other, so that a positive one is a higher binding energy. Its initial-state part is the change in the depth of the shell's Kohn–Sham level without a hole, and its final-state part is the rest, which is negative where the hole is better screened. Satellites, multiplets and vibrations are left out.", "method": "Plane-wave PAW DFT in VASP 6.6.1, in r²SCAN, HSE06 and PBEsol, all on that one structure, with a cutoff of 450 eV, real-space projectors, Gaussian smearing of 0.05 eV, the Γ point, and the Coulomb kernel cut off across the vacuum. The PAW files are O, Si_GW, H, Cu and N_GW. Each energy is the difference of two self-consistent total energies, with and without the hole (ΔSCF). The hole is spherical and has no spin, and the rest of the core is frozen. The runs are spin-polarised, with the total moment held at 1 μB. The electron leaves the slab. Our own classical correction turns the thin slab, with a hole in every cell, into a thick solid with one hole. It treats the hole as a charge in a layered dielectric (after Komsa and Pasquarello, Phys. Rev. Lett. 110, 095505, 2013), whose permittivity is the slab's own answer to a field in r²SCAN. With a hole the bands' fillings are held, with few or no empty bands, so VASP's warnings of too few bands and of their order are expected. The energy is minimised until a step gains under 3 meV, or for at most 21 steps (twice, if those still gain over 30), in PBEsol from the ground state's orbitals, and then in each other functional from the last one's. That aims at the state which grows out of the ground state, though where the hole pulls an empty level down, electrons can drift into it. Charges are Bader's, from critic2, and count the hole's own. They're only a rough guide to a shift, since a hole makes its atom's basin swell, and the border between two atoms of one element moves easily. So a species' gain of Bader electrons overstates what the hole draws from the slab, most of all where its atom is bonded to the surface. A bond here is a distance within about 0.4 Å of the sum of two covalent radii.", "scale": "The calculation gives only differences, so each functional is made to match one measured line of each element, which no shift depends on: Cu 2p3/2 at 932.7 eV from the Fermi level in copper (as given by the X-Ray Data Booklet), with HSE06 made to match r²SCAN on Cu(hfac)(vtms) gas instead; N 1s at 405.52 eV in NH3 gas (as given by Jana and Herbert, 2023); O 1s at 539.9 eV in H2O gas (as given by Ozaki et al., 2016); Si 2p3/2 at 107.1 eV in SiH4 gas (our estimate from the 107.3 eV that Ozaki et al., 2016 give for Si 2p, which we take for the doublet's centre). ", "known_errors": "Our lab check was on OH, water and small molecules on oxides, half of them on TiO₂. r²SCAN missed 14 measured shifts between two lines of one element in one sample by 0.30 eV on average, or 11% of their mean size (HSE06 by 0.31 eV and PBEsol by 0.29 eV), and by 1.1 at most, and had the right sign in 14 of the 14 of 0.2 eV or more. It missed 4 distances between lines of unlike elements by 0.34 eV on average, or 0.16% (HSE06 by 0.26 eV and PBEsol by 0.53 eV), and by 0.5 at most. That met our own marks. It had no case like this one, with such a species on this sort of substrate, so these values' errors may be larger. A transition metal's own line in a compound is less sure: r²SCAN missed 6 measured shifts of Ti, Cr, Fe and Co between gases by 0.45 eV on average, or 18% (HSE06 by 0.30 eV). The scale of Cu is set in a metallic crystal, and carries over to other materials less well. On such scales r²SCAN's binding energies of gases were off from measurements by -0.1 to +0.1 eV for Sn, -1.2 to -0.3 eV for Ti, -1.1 to -0.3 eV for Cr, +0.3 to +0.4 eV for Fe and +0.2 to +0.9 eV for Co (at most 0.3%), and no other element was tested. A distance between such a line and another element's has that error too, and shifts between like compounds should be surer. On the molecules by which we chose the PAW files, r²SCAN's shifts differed on average from those of all-electron PySCF, whose whole core relaxes, by 0.09 eV for Cu (16%; 3 molecules; 0.10 eV in the final-state part alone), 0.04 eV for N (1%; 8 molecules; 0.02 eV in the final-state part alone), 0.03 eV for O (2%; 8 molecules; 0.05 eV in the final-state part alone) and 0.18 eV for Si (7%; 6 molecules; 0.11 eV in the final-state part alone). In tests on a few insulators and semiconductors, a line moved by 0.03 eV on average and 0.16 at most with the holes twice as far apart, at the same coverage (21 holes, in PBEsol); by 0.03 eV on average and 0.10 at most with a thicker slab (9 holes, in PBEsol); by 0.01 eV on average and 0.08 at most with a finer k-mesh (15 holes, in PBEsol); by 0.03 eV on average and 0.13 at most with a cutoff of 600 eV and exact projectors (9 holes, in r²SCAN). Between our thin slabs of one compound, the distance of the substrate's own lines from each other varies by up to about 0.4 eV (0.7 in SrTiO₃). No shift of a surface species from a free molecule was checked against measurements, and such a one also has the error of the face's vacuum level. The lines are for this coverage, and include the field of the species in the other cells. In three PBEsol tests outside metals, a quarter of the coverage moved a line by 0.14 to 0.37 eV, or 14 to 27% of the species' change to the vacuum level. A line also depends on its structure: bonds 0.02 Å shorter moved one molecule's Hf 4f by 0.22 eV.", "substrate": {"about": "Its own lines are of a hole on one atom near the clean slab's middle, which is only 4 Å under its outermost atoms, moved by their initial-state shifts to the mean of that element's atoms there.", "binding_energy_eV": {"Si 2p3/2": {"r²SCAN": 108.64, "HSE06": 108.69, "PBEsol": 108.4}, "O 1s": {"r²SCAN": 537.97, "HSE06": 537.95, "PBEsol": 537.94}}, "electronic_permittivity_in_the_slab's_middle_in_r²SCAN": 2.2, "change_of_the_vacuum_level_from_the_clean_face's_in_r²SCAN_eV": -0.32}, "lines": [{"line": "Cu 2p3/2", "atom": "Cu1", "which_is": "Cu in CuH3N2, bonded to N, and to O of the surface", "atoms_like_it_with_itself": 1, "bond_lengths_ang": {"N": [1.8], "surface O": [1.82]}, "height_over_the_clean_face's_outermost_heavy_atom_ang": 0.7, "binding_energy_eV": {"r²SCAN": 939.16, "HSE06": 939.22, "PBEsol": 939.16}, "shifts": [{"from": "free Cu(hfac)(vtms)'s Cu bonded to 2 O and 2 C", "eV": {"r²SCAN": -0.52, "HSE06": -0.45, "PBEsol": -0.55}, "initial-state_part_in_r²SCAN_eV": -0.43, "final-state_part_in_r²SCAN_eV": -0.09}], "in_r²SCAN": {"bader_charge_without_and_with_the_hole_e": [0.63, 1.3], "species'_gain_of_bader_electrons_with_the_hole": 0.16, "moment_without_and_with_the_hole_muB": [0.12, 0.02], "correction_for_the_hole's_images_already_included_eV": 2.13}}, {"line": "N 1s", "atom": "N2", "which_is": "N in CuH3N2, bonded to H, N and Cu", "atoms_like_it_with_itself": 1, "bond_lengths_ang": {"H": [1.02], "N": [1.34], "Cu": [1.8]}, "height_over_the_clean_face's_outermost_heavy_atom_ang": 1.4, "doubt": "Its energy was slow to settle, probably as electrons drifted into a level that the hole pulls down. So every functional's value may include some or all of that transfer, and a measured line may be split, or lie higher. The atom has a moment, so its measured line is split by the hole's spin, and this is only about the mean of those parts.", "binding_energy_eV": {"r²SCAN": 406.0, "HSE06": 406.23, "PBEsol": 405.98}, "shifts": [{"from": "free N2H4's N bonded to 2 H and N", "eV": {"r²SCAN": 0.04, "HSE06": 0.24, "PBEsol": -0.02}, "initial-state_part_in_r²SCAN_eV": 2.1, "final-state_part_in_r²SCAN_eV": -2.06}], "in_r²SCAN": {"bader_charge_without_and_with_the_hole_e": [-0.59, -0.79], "species'_gain_of_bader_electrons_with_the_hole": 0.26, "moment_without_and_with_the_hole_muB": [0.41, 0.15], "correction_for_the_hole's_images_already_included_eV": 2.14}}, {"line": "N 1s", "atom": "N3", "which_is": "N in CuH3N2, bonded to 2 H and N", "atoms_like_it_with_itself": 1, "bond_lengths_ang": {"H": [1.01, 1.02], "N": [1.34]}, "hydrogen_bonds": ["donated to O, 2.09 Å from the H"], "height_over_the_clean_face's_outermost_heavy_atom_ang": 1.4, "binding_energy_eV": {"r²SCAN": 406.3, "HSE06": 406.42, "PBEsol": 406.26}, "shifts": [{"from": "free N2H4's N bonded to 2 H and N", "eV": {"r²SCAN": 0.34, "HSE06": 0.42, "PBEsol": 0.26}, "initial-state_part_in_r²SCAN_eV": 2.2, "final-state_part_in_r²SCAN_eV": -1.86}], "in_r²SCAN": {"bader_charge_without_and_with_the_hole_e": [-0.74, -0.94], "species'_gain_of_bader_electrons_with_the_hole": 0.19, "moment_without_and_with_the_hole_muB": [0.23, 0.05], "correction_for_the_hole's_images_already_included_eV": 2.14}}, {"line": "O 1s", "atom": "O4", "which_is": "surface O bonded to Si, and to Cu of the species", "atoms_like_it_with_itself": 1, "bond_lengths_ang": {"Si": [1.61], "species Cu": [1.82]}, "height_over_the_clean_face's_outermost_heavy_atom_ang": -0.3, "binding_energy_eV": {"r²SCAN": 536.51, "HSE06": 536.38, "PBEsol": 536.64}, "shifts": [{"from": "the substrate's own line", "eV": {"r²SCAN": -1.46, "HSE06": -1.57, "PBEsol": -1.31}, "initial-state_part_in_r²SCAN_eV": -0.81, "final-state_part_in_r²SCAN_eV": -0.65}], "in_r²SCAN": {"bader_charge_without_and_with_the_hole_e": [-1.46, -0.84], "correction_for_the_hole's_images_already_included_eV": 2.02}}], "agreement_of_the_functionals": {"shifts_whose_sign_they_agree_on": 3, "shifts_whose_sign_they_disagree_on": 0, "other_shifts_within_0.1_eV_of_zero_in_one_or_more": 1, "their_mean_span": "0.20 eV, or 33% of the shifts' mean size"}, "clean_face's_top_atoms'_binding_energies_in_r²SCAN_eV": ["O bonded to H and Si, 0.3 Å deep: 538.52", "O bonded to 2 Si, 1.3 Å deep: 538.13", "O bonded to 2 Si, 1.9 Å deep: 538.04", "O bonded to 2 Si, 2.9 Å deep: 537.98"], "structure": {"about": "In Å, with z along the outward normal. The atoms with lines are numbered, and the rest of the species and the slab's nearest atoms follow.", "cell_ang": [[12.857, 0.0, 0.0], [-2.052, 12.692, 0.0], [0.0, 0.0, 20.0]], "atoms": ["Cu1 0.00 0.00 0.00", "N2 -1.41 -0.90 0.67", "N3 -1.58 -2.23 0.69", "O4 1.23 0.82 -1.05", "H -2.32 -0.46 0.78", "H -0.78 -2.77 0.38", "H -2.49 -2.55 0.37", "Si 1.14 0.13 -2.50", "O -4.26 -2.02 -0.60", "H 1.13 3.13 -0.70", "H 3.73 1.00 -0.43", "O 1.73 1.14 -3.63", "O -0.81 -5.22 -0.66", "O 1.99 -1.26 -2.58", "H -5.07 -2.50 -0.40", "O -0.37 -0.32 -2.94", "O -2.87 -0.44 -2.06", "O 0.79 -3.59 -2.03", "Si -0.47 -4.59 -2.13", "O -1.79 -3.75 -2.49", "Si -4.16 -1.41 -2.11", "H -3.24 -5.57 -0.66", "O 0.86 4.06 -0.75", "O 3.63 2.62 -2.50", "Si 2.47 2.57 -3.62", "H -0.37 -6.04 -0.41", "O 4.66 0.99 -0.69", "O -1.72 1.88 -2.67", "Si -1.84 0.32 -3.06"]}, "run_times": ["the ground state of a slab in VASP, in PBEsol and then r²SCAN and then HSE06, with its answer to a field (117 atoms): 2,071 s on 16 vCPUs (Intel Xeon).", "a core hole of a slab in VASP, in PBEsol and then r²SCAN and then HSE06, 4 runs (117 atoms): 1,412 to 2,156 s each on 16 vCPUs (AMD EPYC, Intel Xeon)."]}